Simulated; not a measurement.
{"formula": "K2Co(SeO4)2·2H2O", "space_group": "P-1", "property": "magnetic ground state among collinear orders", "method": {"name": "r²SCAN+U (U = 2.3 eV on Co)", "program": "dft", "known_error": "On oxides and halides with a U in our tests, it told rightly whether a magnet has a net moment or is an antiferromagnet in 158 of 184, missed measured ordered moments by 0.3 μB on average, and gave an order to 10 of 11 that really have none."}, "notes": ["The moments are spins alone, and a site's is that within a sphere whose radius is about 0.4 of its atom's shortest bond.", "In our tests on oxides, the gap in r²SCAN with a U missed measured ones by 0.5 eV on average, and was about as often too wide as too narrow."], "caution": "Some of these results are doubtful; see the notes after them.", "values": {"magnetic_order": "antiferromagnetic", "kind_of_order_is_decided_in_this_method": true, "net_moment_μB_per_formula_unit": 0.0, "site_moments_μB": {"Co": [2.64, -2.64]}, "list_of_orders": [{"order": "the ground state's order (spins opposed in all of the Co–Co pairs at 5.56 Å, all at 6.56 Å and all at 7.46 Å)", "energy_meV_per_magnetic_atom": -3.5}, {"order": "spins opposed in all of the Co–Co pairs at 5.56 Å, none at 6.56 Å and all at 7.46 Å", "energy_meV_per_magnetic_atom": -3.5}, {"order": "spins opposed in all of the Co–Co pairs at 5.56 Å, none at 6.56 Å and none at 7.46 Å", "energy_meV_per_magnetic_atom": -3.3}, {"order": "spins opposed in all of the Co–Co pairs at 5.56 Å, all at 6.56 Å and none at 7.46 Å", "energy_meV_per_magnetic_atom": -3.3}, {"order": "parallel spins", "energy_meV_per_magnetic_atom": 0}]}, "structure": {"cell": {"a": 5.56, "b": 6.561, "c": 7.461, "alpha": 111.35, "beta": 96.8, "gamma": 105.17}, "sites": [["K", "2i", 0.2728, 0.6794, 0.2638], ["Co", "1a", 0, 0, 0], ["H", "2i", 0.1388, 0.9853, 0.6896], ["H", "2i", 0.1486, 0.1503, 0.3883], ["Se", "2i", 0.3674, 0.6958, 0.7748], ["O", "2i", 0.0287, 0.0044, 0.287], ["O", "2i", 0.1552, 0.7293, 0.9139], ["O", "2i", 0.2658, 0.4266, 0.6124], ["O", "2i", 0.357, 0.2577, 0.0788], ["O", "2i", 0.4013, 0.8785, 0.6685]], "relaxed_in": "r²SCAN+U (U = 2.3 eV on Co)", "starting_structure": "a measured one from the Crystallography Open Database"}, "ground_state": {"method": "r²SCAN+U", "program": "dft", "energy_above_hull_meV_per_atom": 0}, "notes_on_the_results": {"notes": ["By their coarse meshes of k-points, the list's energies can be several meV off.", "Spins are opposed in all of the Co–Co pairs at 5.56 Å and in all at 6.56 Å. The spins form alternating (1 −1 1) layers, 4.1 Å apart.", "This is the lowest state found from nine collinear starts. The list's distances and energies, per Co, are from rougher runs with fewer k-points, on the structure relaxed from parallel spins. With the full k-points, and relaxed only where that promised a gain, this state lies 3.5 meV per Co below parallel spins. The list leaves out further states, from −0.2 up.", "The electrons with a U may settle in several states, and this is the lowest that a search found in this cell."]}}